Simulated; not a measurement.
{"formula": "Rb2SrThS4", "space_group": "P2/m", "property": "effective masses", "method": {"name": "r²SCAN+rVV10 without spin–orbit coupling or phonons, as the bare bands' conductivity masses, averaged over each edge's carriers at 300 K", "program": "The DFT code and BoltzTraP2 26.3.1", "known_error": "We have no test on the bands of thorium, whose masses depend strongly on the functional."}, "notes": ["A carrier's mass is the harmonic mean over directions.", "The distance to the next band is the least at one k-point, among the states within 0.1 eV of the edge.", "In reality an actinide's 5f bands are much changed by spin–orbit coupling and by correlation, which are left out, so the figures for any edge that is made of them are only a rough guide.", "Coordinates of k are in the reciprocal axes of the conventional cell.", "The remaining notes are on the crystal's structure and ground state.", "The gap in r²SCAN+rVV10 is typically 20 to 30% too narrow, by our tests."], "values": {"electron_mass_mₑ": 0.79, "electron_masses_by_direction_mₑ": {"along b": 0.55, "along [101]": 0.63, "at 4° from [10−1]": 2.6}, "electron_density_of_states_mass_mₑ": 0.92, "effective_density_of_conduction_states_at_300_K_per_cm3": 2.2e+19, "conduction_bottom_at": "Γ", "distance_to_the_next_conduction_band_eV": 0.92, "hole_mass_mₑ": 1.3, "hole_masses_by_direction_mₑ": {"at 13° from the normal to the bc plane": 1.1, "along b": 1.1, "at 13° from c": 2.7}, "hole_density_of_states_mass_mₑ": 1.6, "effective_density_of_valence_states_at_300_K_per_cm3": 5.3e+19, "valence_top_at": "zone-boundary point k = (0.5, 0, −0.5)", "distance_to_the_next_valence_band_eV": 0.06}, "structure": {"cell": {"a": 7.405, "b": 4.277, "c": 7.987, "beta": 107.87}, "sites": [["Rb", "1a", 0, 0, 0], ["Rb", "1e", 0.5, 0.5, 0], ["Sr", "1f", 0, 0.5, 0.5], ["Th", "1g", 0.5, 0, 0.5], ["S", "2m", 0.2556, 0, 0.701], ["S", "2n", 0.2831, 0.5, 0.3007]], "relaxed_in": "r²SCAN+rVV10", "starting_structure": "a calculated one from the Alexandria database"}, "ground_state": {"method": "r²SCAN+rVV10", "program": "dft", "energy_above_hull_meV_per_atom": 1, "magnetic_order": "none"}, "run_times": {"this_property": ["r²SCAN+rVV10 single point with band energies, 5 runs (8 atoms, 36 k-points): from 7 s (bands at 72 k-points) to 14 s (bands at 320 k-points) on 16 vCPUs (AMD EPYC), summing to 48 s.", "BoltzTraP2, band interpolation and Boltzmann transport (8 atoms, 5 bands, 575 irreducible k-points): 6 s on 4 vCPUs (Intel Xeon).", "Together these used 13 vCPU-minutes."]}}